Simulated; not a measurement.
{"series": "Ru adatoms on Cu(111), with a solute in a quarter of its top layer", "what_changes": "the solute", "about": "These values are gathered from the members' own records, and the series may have further members that aren't given here. A pair of members is compared in the methods that have both. The methods disagree on it if two put it in opposite orders, each by more than any stated margin, and it's otherwise too close to tell if one is within that margin. Signs are counted likewise. A percentage is null where the mean size is within the margin. Agreement between methods doesn't show that they're right.", "quantities": [{"quantity": "barrier for hopping, in the easiest direction, in eV", "methods_and_checks": [{"for": ["none"], "about": "Plane-wave PAW in the DFT code. Sites and paths were searched on a learned potential that was corrected to each member's first method, and were converged in every semilocal one, while any hybrid's values are single points. A barrier for hopping is the highest saddle on the lowest route that was found from the adatom's lowest site to a copy of it, less that site's energy. On flat faces, mostly of metals, r²SCAN+rVV10's barriers have a median error of 26% against 87 measurements, which misses our mark of 20%."}, {"for": ["Mg", "Al", "Si", "Ti", "Cr", "Mn", "Co", "Ni", "Zn", "Ga", "Ge", "Zr", "Pd", "Ag", "In", "Sn", "Sb", "Ir", "Pt", "Au", "Pb", "Bi"], "about": "Plane-wave PAW in the DFT code. Sites and paths were searched on a learned potential that was corrected to each member's first method, and were converged in every semilocal one, while any hybrid's values are single points. A barrier for hopping is the highest saddle on the lowest route that was found from the adatom's lowest site to a copy of it, less that site's energy. On flat faces, mostly of metals, r²SCAN+rVV10's barriers have a median error of 26% against 87 measurements, which misses our mark of 20%. No strained, capped, alloyed or partly covered metal was among them."}], "members": [{"member": "none", "r²SCAN+rVV10": 0.021, "PBEsol": 0.017, "RPBE": 0.011}, {"member": "Mg", "note": "Its own record lists a doubt.", "r²SCAN+rVV10": 0.794, "PBEsol": 0.875, "RPBE": 0.709}, {"member": "Al", "note": "Its own record lists a doubt.", "r²SCAN+rVV10": 0.109, "PBEsol": 0.15, "RPBE": 0.278}, {"member": "Si", "note": "Its own record lists a doubt.", "r²SCAN+rVV10": 0.961, "PBEsol": 1.436, "RPBE": 1.347}, {"member": "Ti", "note": "Its own record lists a doubt.", "r²SCAN+rVV10": 0.669, "PBEsol": 0.866}, {"member": "Cr", "note": "Its own record lists a doubt, and the adatom is only metastable on the surface.", "PBEsol": 0.969, "r²SCAN+rVV10": 0.049, "RPBE": 0.628}, {"member": "Mn", "note": "Its own record lists a doubt.", "PBEsol": 0.527, "r²SCAN+rVV10": 0.347, "RPBE": 0.189}, {"member": "Co", "note": "Its own record lists a doubt.", "PBEsol": 0.938, "r²SCAN+rVV10": 0.498, "RPBE": 0.838}, {"member": "Ni", "r²SCAN+rVV10": 0.577, "PBEsol": 0.558, "RPBE": 0.541}, {"member": "Zn", "r²SCAN+rVV10": 0.19, "PBEsol": 0.189, "RPBE": 0.166}, {"member": "Ga", "r²SCAN+rVV10": 0.117, "PBEsol": 0.113, "RPBE": 0.106}, {"member": "Ge", "note": "Its own record lists a doubt.", "r²SCAN+rVV10": 0.294, "PBEsol": 0.366, "RPBE": 0.362}, {"member": "Zr", "note": "Its own record lists a doubt, and the adatom is only metastable on the surface. A rearranged structure has an adsorption energy of -5.35 eV in r²SCAN+rVV10.", "r²SCAN+rVV10": 0.348, "PBEsol": 0.336, "RPBE": 0.257}, {"member": "Pd", "r²SCAN+rVV10": 0.221, "PBEsol": 0.248, "RPBE": 0.165}, {"member": "Ag", "r²SCAN+rVV10": 0.52, "PBEsol": 0.574, "RPBE": 0.534}, {"member": "In", "note": "Its own record lists a doubt.", "r²SCAN+rVV10": 0.683, "PBEsol": 0.702, "RPBE": 0.593}, {"member": "Sn", "note": "Its own record lists a doubt.", "r²SCAN+rVV10": 0.492, "PBEsol": 0.552, "RPBE": 0.416}, {"member": "Sb", "note": "Its own record lists a doubt, and the adatom is only metastable on the surface. A rearranged structure has an adsorption energy of -5.25 eV in r²SCAN+rVV10.", "r²SCAN+rVV10": 0.424, "PBEsol": 0.397, "RPBE": 0.366}, {"member": "Ir", "r²SCAN+rVV10": 0.623, "PBEsol": 0.39, "RPBE": 0.624}, {"member": "Pt", "r²SCAN+rVV10": 0.137, "PBEsol": 0.17, "RPBE": 0.233}, {"member": "Au", "r²SCAN+rVV10": 0.329, "PBEsol": 0.314, "RPBE": 0.324}, {"member": "Pb", "note": "Its own record lists a doubt, and the adatom is only metastable on the surface. A rearranged structure has an adsorption energy of -5.35 eV in r²SCAN+rVV10.", "r²SCAN+rVV10": 0.738, "PBEsol": 0.881, "RPBE": 0.781}, {"member": "Bi", "note": "Its own record lists a doubt, and the adatom is only metastable on the surface. A rearranged structure has an adsorption energy of -5.54 eV in r²SCAN+rVV10.", "r²SCAN+rVV10": 0.628, "PBEsol": 0.641, "RPBE": 0.564}], "agreement": {"margin": 0.02, "all methods": {"on_each_member's_sign": {"agree": 22, "disagree": 0, "too_close_to_tell": 1}, "on_each_pair's_order": {"agree": 192, "disagree": 50, "too_close_to_tell": 11}}, "PBEsol against r²SCAN+rVV10": {"on_each_member's_sign": {"agree": 22, "disagree": 0, "too_close_to_tell": 1}, "on_each_pair's_order": {"agree": 202, "disagree": 35, "too_close_to_tell": 16}, "mean_difference": 0.106, "mean_absolute_difference_as_percent_of_the_mean_size": 31.4, "mean_absolute_difference_in_changes_between_members_as_percent_of_their_mean_size": 69.4}, "RPBE against r²SCAN+rVV10": {"on_each_member's_sign": {"agree": 21, "disagree": 0, "too_close_to_tell": 1}, "on_each_pair's_order": {"agree": 185, "disagree": 35, "too_close_to_tell": 11}, "mean_difference": 0.0424, "mean_absolute_difference_as_percent_of_the_mean_size": 27.0, "mean_absolute_difference_in_changes_between_members_as_percent_of_their_mean_size": 58.3}}}, {"quantity": "adsorption energy, in eV", "methods_and_checks": ["Plane-wave PAW in the DFT code. Sites and paths were searched on a learned potential that was corrected to each member's first method, and were converged in every semilocal one, while any hybrid's values are single points. An adsorption energy is from the clean slab and the free atom, and is negative where the atom binds. Against 26 measured adsorption energies of metal atoms, nearly all on metals, r²SCAN+rVV10's median error is 26% (0.53 eV; always guessing the measured median gives 15%), and it binds too strongly in 21. That misses our mark of 10%."], "members": [{"member": "none", "r²SCAN+rVV10": -3.453, "PBEsol": -3.868, "RPBE": -2.733}, {"member": "Mg", "note": "Its own record lists a doubt.", "r²SCAN+rVV10": -4.051, "PBEsol": -4.876, "RPBE": -3.581}, {"member": "Al", "note": "Its own record lists a doubt.", "r²SCAN+rVV10": -3.749, "PBEsol": -4.491, "RPBE": -3.267}, {"member": "Si", "note": "Its own record lists a doubt.", "r²SCAN+rVV10": -4.057, "PBEsol": -5.037, "RPBE": -3.832}, {"member": "Ti", "note": "Its own record lists a doubt.", "r²SCAN+rVV10": -5.02, "PBEsol": -5.92, "RPBE": -4.667}, {"member": "Cr", "note": "Its own record lists a doubt, and the adatom is only metastable on the surface.", "PBEsol": -5.619, "r²SCAN+rVV10": -4.012, "RPBE": -3.899}, {"member": "Mn", "note": "Its own record lists a doubt.", "PBEsol": -4.892, "r²SCAN+rVV10": -3.861, "RPBE": -3.325}, {"member": "Co", "note": "Its own record lists a doubt.", "PBEsol": -5.005, "r²SCAN+rVV10": -4.149, "RPBE": -3.733}, {"member": "Ni", "r²SCAN+rVV10": -3.939, "PBEsol": -4.365, "RPBE": -3.181}, {"member": "Zn", "r²SCAN+rVV10": -3.592, "PBEsol": -4.234, "RPBE": -2.978}, {"member": "Ga", "r²SCAN+rVV10": -3.531, "PBEsol": -4.228, "RPBE": -2.981}, {"member": "Ge", "note": "Its own record lists a doubt.", "r²SCAN+rVV10": -3.421, "PBEsol": -4.233, "RPBE": -3.025}, {"member": "Zr", "note": "Its own record lists a doubt, and the adatom is only metastable on the surface. A rearranged structure has an adsorption energy of -5.35 eV in r²SCAN+rVV10.", "r²SCAN+rVV10": -5.175, "PBEsol": -6.05, "RPBE": -4.672}, {"member": "Mo", "note": "Its own record lists a doubt, and the adatom is only metastable on the surface. A rearranged structure has an adsorption energy of -6.82 eV in PBEsol.", "PBEsol": -6.076, "r²SCAN+rVV10": -4.97, "RPBE": -4.671}, {"member": "Ru", "note": "Its own record lists a doubt, and the adatom is only metastable on the surface. A rearranged structure has an adsorption energy of -5.34 eV in PBEsol.", "PBEsol": -5.104, "r²SCAN+rVV10": -4.281, "RPBE": -3.793}, {"member": "Pd", "r²SCAN+rVV10": -3.427, "PBEsol": -3.889, "RPBE": -2.673}, {"member": "Ag", "r²SCAN+rVV10": -3.688, "PBEsol": -4.13, "RPBE": -2.958}, {"member": "In", "note": "Its own record lists a doubt.", "r²SCAN+rVV10": -4.163, "PBEsol": -4.936, "RPBE": -3.566}, {"member": "Sn", "note": "Its own record lists a doubt.", "r²SCAN+rVV10": -3.911, "PBEsol": -4.717, "RPBE": -3.299}, {"member": "Sb", "note": "Its own record lists a doubt, and the adatom is only metastable on the surface. A rearranged structure has an adsorption energy of -5.25 eV in r²SCAN+rVV10.", "r²SCAN+rVV10": -3.61, "PBEsol": -4.381, "RPBE": -3.065}, {"member": "Ta", "note": "Its own record lists a doubt, and the adatom is only metastable on the surface. A rearranged structure has an adsorption energy of -6.57 eV in r²SCAN+rVV10.", "r²SCAN+rVV10": -5.315, "PBEsol": -6.21, "RPBE": -4.955}, {"member": "W", "note": "Its own record lists a doubt, and the adatom is only metastable on the surface. A rearranged structure has an adsorption energy of -7.39 eV in PBEsol.", "PBEsol": -6.339, "r²SCAN+rVV10": -5.293, "RPBE": -5.034}, {"member": "Ir", "r²SCAN+rVV10": -4.129, "PBEsol": -4.649, "RPBE": -3.498}, {"member": "Pt", "r²SCAN+rVV10": -3.447, "PBEsol": -3.933, "RPBE": -2.768}, {"member": "Au", "r²SCAN+rVV10": -3.461, "PBEsol": -3.888, "RPBE": -2.701}, {"member": "Pb", "note": "Its own record lists a doubt, and the adatom is only metastable on the surface. A rearranged structure has an adsorption energy of -5.35 eV in r²SCAN+rVV10.", "r²SCAN+rVV10": -4.062, "PBEsol": -4.991, "RPBE": -3.585}, {"member": "Bi", "note": "Its own record lists a doubt, and the adatom is only metastable on the surface. A rearranged structure has an adsorption energy of -5.54 eV in r²SCAN+rVV10.", "r²SCAN+rVV10": -3.809, "PBEsol": -4.624, "RPBE": -3.259}], "agreement": {"margin": 0.02, "all methods": {"on_each_member's_sign": {"agree": 27, "disagree": 0}, "on_each_pair's_order": {"agree": 298, "disagree": 34, "too_close_to_tell": 19}}, "PBEsol against r²SCAN+rVV10": {"on_each_member's_sign": {"agree": 27, "disagree": 0}, "on_each_pair's_order": {"agree": 302, "disagree": 31, "too_close_to_tell": 18}, "mean_difference": -0.782, "mean_absolute_difference_as_percent_of_the_mean_size": 19.3, "mean_absolute_difference_in_changes_between_members_as_percent_of_their_mean_size": 44.5}, "RPBE against r²SCAN+rVV10": {"on_each_member's_sign": {"agree": 27, "disagree": 0}, "on_each_pair's_order": {"agree": 305, "disagree": 27, "too_close_to_tell": 19}, "mean_difference": 0.514, "mean_absolute_difference_as_percent_of_the_mean_size": 12.7, "mean_absolute_difference_in_changes_between_members_as_percent_of_their_mean_size": 30.8}}}, {"quantity": "barrier for exchange with a surface atom, in eV", "methods_and_checks": ["Plane-wave PAW in the DFT code. Sites and paths were searched on a learned potential that was corrected to each member's first method, and were converged in every semilocal one, while any hybrid's values are single points. In an exchange the adatom takes a surface atom's place, and that atom becomes the adatom. On flat faces, mostly of metals, r²SCAN+rVV10's barriers have a median error of 26% against 87 measurements, which misses our mark of 20%. No strained, capped, alloyed or partly covered metal was among them."], "members": [{"member": "Mg", "note": "Its own record lists a doubt.", "r²SCAN+rVV10": 0.877, "PBEsol": 0.89, "RPBE": 0.621}, {"member": "Si", "note": "Its own record lists a doubt.", "r²SCAN+rVV10": 0.944, "PBEsol": 1.068, "RPBE": 0.812}, {"member": "Ti", "note": "Its own record lists a doubt.", "r²SCAN+rVV10": 0.499, "PBEsol": 0.539, "RPBE": 0.513}, {"member": "Cr", "note": "Its own record lists a doubt, and the adatom is only metastable on the surface.", "PBEsol": 1.373, "r²SCAN+rVV10": 0.744, "RPBE": 1.096}, {"member": "Mn", "note": "Its own record lists a doubt.", "r²SCAN+rVV10": 0.757}, {"member": "Co", "note": "Its own record lists a doubt.", "PBEsol": 1.179, "RPBE": 1.008}, {"member": "Ga", "PBEsol": 0.606, "RPBE": 0.456}, {"member": "Ge", "note": "Its own record lists a doubt.", "r²SCAN+rVV10": 0.369, "PBEsol": 0.344, "RPBE": 0.224}, {"member": "Zr", "note": "Its own record lists a doubt, and the adatom is only metastable on the surface. A rearranged structure has an adsorption energy of -5.35 eV in r²SCAN+rVV10.", "r²SCAN+rVV10": 0.737, "PBEsol": 0.675, "RPBE": 0.534}, {"member": "Ag", "r²SCAN+rVV10": 1.063, "PBEsol": 0.879, "RPBE": 0.774}, {"member": "In", "note": "Its own record lists a doubt.", "r²SCAN+rVV10": 0.936, "PBEsol": 0.963, "RPBE": 0.795}, {"member": "Sn", "note": "Its own record lists a doubt.", "r²SCAN+rVV10": 1.038, "PBEsol": 1.056, "RPBE": 0.854}, {"member": "Sb", "note": "Its own record lists a doubt, and the adatom is only metastable on the surface. A rearranged structure has an adsorption energy of -5.25 eV in r²SCAN+rVV10.", "r²SCAN+rVV10": 0.836, "PBEsol": 0.862, "RPBE": 0.624}, {"member": "Ir", "r²SCAN+rVV10": 1.156, "PBEsol": 0.97, "RPBE": 0.869}, {"member": "Pb", "note": "Its own record lists a doubt, and the adatom is only metastable on the surface. A rearranged structure has an adsorption energy of -5.35 eV in r²SCAN+rVV10.", "r²SCAN+rVV10": 1.15, "PBEsol": 1.197, "RPBE": 1.002}, {"member": "Bi", "note": "Its own record lists a doubt, and the adatom is only metastable on the surface. A rearranged structure has an adsorption energy of -5.54 eV in r²SCAN+rVV10.", "r²SCAN+rVV10": 0.923, "PBEsol": 1.018, "RPBE": 0.795}], "agreement": {"margin": 0.02, "all methods": {"on_each_member's_sign": {"agree": 15, "disagree": 0}, "on_each_pair's_order": {"agree": 77, "disagree": 17, "too_close_to_tell": 11}}, "RPBE against PBEsol": {"on_each_member's_sign": {"agree": 15, "disagree": 0}, "on_each_pair's_order": {"agree": 92, "disagree": 3, "too_close_to_tell": 10}, "mean_difference": -0.176, "mean_absolute_difference_as_percent_of_the_mean_size": 19.4, "mean_absolute_difference_in_changes_between_members_as_percent_of_their_mean_size": 26.4}, "r²SCAN+rVV10 against PBEsol": {"on_each_member's_sign": {"agree": 13, "disagree": 0}, "on_each_pair's_order": {"agree": 54, "disagree": 16, "too_close_to_tell": 8}, "mean_difference": -0.0432, "mean_absolute_difference_as_percent_of_the_mean_size": 12.5, "mean_absolute_difference_in_changes_between_members_as_percent_of_their_mean_size": 61.3}}}]}